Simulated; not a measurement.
{"formula": "FrBCl4", "space_group": "Pmn2_1", "property": "band gap", "method": {"name": "HSE06, without phonons or spin–orbit coupling, but for the values that name the coupling", "program": "dft"}, "notes": ["HSE06's band edges were sought on its k-mesh, at points where the ground state's bands lie at or near their edges, and where its own levels pointed to a narrower gap. So a place that symmetry doesn't fix is usually taken from those bands, and is only rough.", "The change that spin–orbit coupling makes to the gap is from HSE06 made self-consistent with it.", "Coordinates of k are in the reciprocal axes of the conventional cell.", "The remaining notes are on the crystal's structure and ground state.", "Nearly all the compounds of Fr from which the hull is built are copies of like elements' compounds, so a missing competing phase is likelier than usual."], "structure": {"cell": {"a": 9.115, "b": 5.792, "c": 7.032}, "sites": [["Fr", "2a", 0, 0.1188, 0], ["B", "2a", 0, 0.7419, 0.4541], ["Cl", "2a", 0, 0.0612, 0.4871], ["Cl", "2a", 0, 0.6101, 0.6948], ["Cl", "4b", 0.1644, 0.6502, 0.3165]], "relaxed_in": "r²SCAN+rVV10", "starting_structure": "a guess, made by putting other elements into another crystal's structure, with its cell estimated from like compounds, by learned potentials and a fit to DFT's volumes"}, "values": {"band_gap_eV": 6.79, "gap_type": "indirect", "valence_top_at": "near k = (0, 0.33, 0)", "conduction_bottom_at": "Γ", "least_direct_gap_eV": 6.84, "least_direct_gap_at": "Γ", "band_gap_with_spin_orbit_eV": 6.76, "least_direct_gap_with_spin_orbit_eV": 6.83}, "ground_state": {"method": "r²SCAN+rVV10", "program": "dft", "energy_above_hull_meV_per_atom": 0, "band_gap_eV": 5.97, "band_gap_with_spin_orbit_eV": 5.95, "magnetic_order": "none"}, "notes_on_the_results": {"on_the_method": {"known_error": "In our tests on 19 halides to which it gave over 6 eV, HSE06 was 2 eV narrower than the measured gap on average."}}, "run_times": {"this_property": ["HSE06 single point with band energies (12 atoms, 18 k-points, bands at 6 k-points): 17 s on 16 vCPUs (Intel Xeon).", "HSE06 single point (12 atoms, 12 k-points): 15 s on 16 vCPUs (Intel Xeon).", "HSE06+SOC single point (12 atoms, 12 k-points): 3.2 min on 32 vCPUs (Intel Xeon).", "Together these used 1.8 vCPU-hours."]}}